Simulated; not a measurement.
{"material": "amorphous Ti₇₅Si₁₃W₁₂ oxide", "family": "optical oxide films and glasses", "design": {"base": "Ti", "second": "W", "second_percent": 12, "third": "Si", "third_percent": 13, "fourth": null, "fourth_percent": 0}, "nominal_atomic_percent": {"O": 67.95, "Si": 4.17, "Ti": 24.04, "W": 3.85}, "method": "One cell of this glass, which learned potentials quenched from the melt and DFT then relaxed. One cell's values scatter about the glass's. Springs kept the hot anions from pairing. So fast a quench leaves more disorder than a real glass has, and the composition may really crystallise or unmix. VASP then calculated the cells in r²SCAN+rVV10 at one k-point, without spin. A cell counts as relaxed if no force is over 0.15 eV/Å. A learned potential proposes how the ions follow a strain or a field, and directions in which it slides are pinned. That can leave one cell's modulus a fifth too high. The moduli are Voigt's averages, an upper bound. Neighbours are counted within 1.32 times the cation's usual distance to its three nearest anions, and their means are over the cations. The mean bond length averages each kind of bond's median. The formation energy is from the elements' crystals and molecules, whose runs had their own cutoff and k-meshes, with no correction. The electrons' responses are plain r²SCAN's. The spectrum is of independent electrons on a finer mesh, with the empty bands raised by HSE06's shift. Tauc's line is fitted where α is 30,000 to 200,000 per cm, and no gap is given where it ends well below the cells' lowest transitions. The index is at 633 nm, from ε∞ in a finite field, with that spectrum's dispersion.", "check_against_measurements": {"summary": "Against measurements on dense films and bulk glasses of oxides and oxynitrides, this method's mean error, and its root-mean-square error in a change, were: density 1% low and 5% (45 cases); Young's modulus 18% low and 21% (29 cases); index 1% high and 3% (34 cases); dielectric constant κ 3% low and 37% (76 cases); Tauc gap 13% low and 23% (31 cases, and 1 with no value). Over amorphous materials of all sorts, they were 1% high and 2% for 50 bond lengths, and 1% high and 13% for 53 coordination numbers. No formation energy or thermal conductivity was compared.", "properties": {"density": {"bar": "met", "least_change_taken_as_resolved": "12%"}, "Young's modulus": {"bar": "missed, with an error in a change of 21% (23% among films), against a bar of 11% and 64% for predicting no change", "least_change_taken_as_resolved": "26%"}, "refractive index": {"bar": "missed, with an error in a change of 4.1% among films, against a bar of 3.5% and 19% for predicting no change", "least_change_taken_as_resolved": "7%"}, "dielectric constant κ": {"bar": "missed, with an error in a change of 37% (45% among films), against a bar of 15% and 90% for predicting no change", "least_change_taken_as_resolved": "57%"}, "Tauc gap": {"bar": "missed, with an error in a change of 23%, against a bar of 9% and 39% for predicting no change", "least_change_taken_as_resolved": "26%"}, "mean bond length": {"bar": "missed, with an error in a change of 2.7% among films, against a bar of 2% and 22% for predicting no change", "least_change_taken_as_resolved": "4%"}, "mean coordination number": {"bar": "missed, with an error in a change of 13% (15% among films), against a bar of 10% and 69% for predicting no change", "least_change_taken_as_resolved": "17%"}}}, "atoms_in_the_cell": {"O": 68, "Si": 4, "Ti": 24, "W": 4}, "density_g_per_cm3": 4.155, "youngs_modulus_gpa": 78.233, "mean_coordination": 5.125, "mean_bond_length_angstrom": 1.894, "formation_energy_ev_per_atom": -3.068, "static_dielectric_constant": 24.083, "refractive_index": 2.22, "tauc_gap_ev": 4.036, "bulk_modulus_gpa": 69.535, "shear_modulus_gpa": 29.803, "electronic_dielectric_constant": 4.647, "hse06_gap_between_levels_at_gamma_ev": 3.719, "failures": [], "structure_from_the_learned_potential": {"cubic_cell_side_angstrom": 10.684, "positions_angstrom": {"O": [[7.008, 7.578, 8.468], [1.828, 0.468, 0.253], [7.874, 6.104, 4.177], [7.551, 1.77, 0.827], [8.47, 8.392, 10.598], [4.195, 4.82, 0.888], [10.359, 3.644, 10.655], [4.933, 9.922, 1.69], [2.332, 3.224, 0.216], [6.647, 4.671, 2.128], [2.874, 1.544, 3.751], [1.162, 6.398, 7.072], [10.203, 0.851, 9.488], [9.533, 10.466, 0.817], [1.383, 8.773, 5.81], [3.697, 3.422, 8.775], [1.863, 5.71, 9.527], [9.642, 9.586, 6.182], [5.674, 0.102, 4.516], [7.172, 7.839, 2.31], [8.626, 1.111, 4.688], [2.777, 6.507, 4.543], [1.187, 0.363, 6.541], [6.685, 10.659, 10.117], [3.144, 7.869, 1.985], [4.858, 8.915, 9.701], [9.166, 9.374, 3.558], [0.8, 9.574, 8.607], [6.202, 3.865, 9.936], [3.178, 2.048, 6.391], [5.201, 2.701, 5.119], [8.182, 5.035, 8.529], [5.829, 9.588, 7.419], [7.285, 10.457, 2.285], [10.379, 6.485, 4.715], [8.395, 2.4, 9.181], [8.531, 10.037, 8.294], [9.636, 7.317, 2.01], [5.42, 7.049, 0.884], [5.193, 7.336, 6.433], [3.689, 10.152, 5.85], [1.451, 2.135, 8.639], [8.63, 7.091, 6.563], [4.72, 6.135, 9.23], [0.885, 2.796, 2.482], [4.972, 8.025, 4.003], [3.59, 4.811, 6.363], [0.725, 2.686, 5.049], [3.298, 8.17, 7.814], [5.123, 5.042, 4.054], [0.922, 8.252, 3.382], [0.814, 8.515, 0.733], [7.21, 9.084, 5.358], [1.119, 5.932, 1.756], [0.606, 0.394, 3.715], [9.19, 4.514, 5.84], [10.163, 6.667, 9.161], [10.034, 1.883, 7.13], [9.461, 4.699, 2.36], [0.169, 4.262, 8.059], [7.796, 5.906, 0.349], [5.944, 4.426, 7.217], [4.58, 1.263, 10.514], [3.352, 0.168, 8.492], [7.631, 2.616, 6.793], [7.65, 3.282, 4.118], [5.466, 2.202, 2.46], [5.596, 1.804, 8.008]], "Si": [[0.629, 7.467, 1.964], [0.636, 5.778, 8.462], [1.263, 1.876, 3.723], [8.971, 6.038, 5.369]], "Ti": [[5.242, 0.267, 8.819], [8.468, 8.917, 1.719], [1.268, 7.009, 5.393], [7.965, 8.746, 6.997], [0.469, 10.063, 10.533], [5.885, 5.261, 0.532], [8.418, 6.895, 9.646], [5.281, 9.178, 5.565], [2.353, 9.651, 7.415], [8.387, 0.744, 10.276], [5.988, 0.843, 1.087], [4.313, 6.089, 5.29], [10.151, 10.655, 7.646], [2.784, 1.703, 10.007], [7.666, 10.475, 4.077], [8.94, 2.719, 5.677], [1.326, 2.119, 6.749], [0.316, 4.258, 1.581], [4.41, 3.37, 7.084], [8.218, 6.046, 2.375], [0.104, 9.548, 4.464], [10.331, 2.822, 9.092], [4.109, 1.123, 4.964], [3.19, 4.634, 10.065]], "W": [[6.027, 3.5, 3.577], [4.813, 8.202, 2.145], [5.054, 7.709, 8.46], [7.149, 3.659, 8.393]]}}, "structure_relaxed_by_dft": {"cubic_cell_side_angstrom": 10.722, "positions_angstrom": {"O": [[7.145, 7.676, 8.366], [1.809, 0.334, 0.229], [7.981, 6.137, 4.168], [7.605, 1.857, 0.914], [8.516, 8.429, 10.606], [4.202, 4.732, 0.832], [10.414, 3.684, 10.666], [4.95, 10.054, 1.677], [2.273, 3.049, 0.255], [6.576, 4.759, 2.117], [2.871, 1.596, 3.748], [1.183, 6.452, 7.096], [10.23, 0.852, 9.518], [9.552, 10.508, 0.821], [1.403, 8.799, 5.839], [3.701, 3.401, 8.852], [1.887, 5.683, 9.538], [9.751, 9.649, 6.135], [5.72, 0.131, 4.576], [7.184, 7.882, 2.259], [8.665, 1.086, 4.702], [2.903, 6.59, 4.672], [1.212, 0.365, 6.602], [6.761, 0.102, 10.15], [3.054, 8.099, 2.076], [5.015, 8.984, 9.798], [9.194, 9.401, 3.562], [0.807, 9.593, 8.621], [6.252, 3.854, 9.958], [3.195, 2.019, 6.42], [5.175, 2.732, 5.095], [8.18, 5.085, 8.512], [5.735, 9.683, 7.475], [7.314, 10.505, 2.285], [10.586, 6.215, 4.646], [8.44, 2.45, 9.219], [8.631, 9.989, 8.242], [9.607, 7.332, 2.026], [5.275, 7.044, 1.025], [5.228, 7.391, 6.466], [3.687, 10.199, 5.852], [1.444, 2.135, 8.667], [8.903, 7.083, 6.477], [5.035, 6.245, 9.324], [0.799, 2.828, 2.515], [5.017, 8.214, 3.999], [3.506, 4.745, 6.479], [0.723, 2.652, 5.079], [3.371, 8.221, 7.925], [5.22, 5.109, 4.21], [0.86, 8.211, 3.449], [0.745, 8.511, 0.764], [7.254, 9.126, 5.415], [1.067, 5.936, 1.757], [0.624, 0.387, 3.693], [9.19, 4.459, 5.856], [10.202, 6.667, 9.183], [10.075, 1.884, 7.153], [9.361, 4.72, 2.279], [0.177, 4.276, 8.062], [7.712, 5.981, 0.278], [5.918, 4.429, 7.242], [4.577, 1.247, 10.556], [3.356, 0.173, 8.54], [7.633, 2.589, 6.828], [7.645, 3.267, 4.111], [5.467, 2.228, 2.456], [5.595, 1.826, 8.03]], "Si": [[0.554, 7.462, 2.003], [0.658, 5.796, 8.477], [1.25, 1.888, 3.722], [9.129, 5.966, 5.304]], "Ti": [[5.261, 0.279, 8.852], [8.501, 8.959, 1.69], [1.311, 7.016, 5.388], [8.195, 8.709, 6.91], [0.411, 10.025, 10.543], [5.824, 5.356, 0.413], [8.444, 6.937, 9.627], [5.288, 9.25, 5.597], [2.359, 9.64, 7.404], [8.425, 0.871, 10.398], [5.998, 0.889, 1.114], [4.346, 6.005, 5.513], [10.211, 10.714, 7.689], [2.776, 1.544, 10.021], [7.687, 10.5, 4.079], [8.944, 2.672, 5.704], [1.348, 2.133, 6.78], [0.2, 4.283, 1.607], [4.417, 3.31, 7.165], [8.124, 6.106, 2.35], [0.1, 9.598, 4.474], [10.377, 2.844, 9.107], [4.13, 1.163, 4.95], [3.054, 4.459, 10.192]], "W": [[6.039, 3.571, 3.549], [4.747, 8.333, 2.177], [5.17, 7.825, 8.49], [7.168, 3.681, 8.402]]}}, "run_times": ["melt and quench on the learned potential PET-MAD-S 1.6 (with VASP's single points, to correct its pressure), 6 runs (99 to 100 atoms): 3,872 to 6,516 s each on 4 vCPUs (AMD EPYC, Intel Xeon).", "r²SCAN+rVV10 relaxation in VASP, 6 runs (99 to 100 atoms): 1,104 to 3,729 s each on 16 vCPUs (AMD EPYC, Intel Xeon).", "r²SCAN response to a field in VASP, 4 runs (100 atoms): 1,326 to 3,107 s each on 16 vCPUs (AMD EPYC, Intel Xeon).", "r²SCAN response to a field in VASP (again, by damped steps, as the Born charges had missed their sum rule), 3 runs (100 atoms): 3,555 to 5,144 s each on 16 vCPUs (AMD EPYC).", "r²SCAN+rVV10 force constants in VASP, 4 runs (100 atoms): 636 to 815 s each on 16 vCPUs (AMD EPYC, Intel Xeon).", "r²SCAN+rVV10 elastic constants in VASP, 6 runs (99 to 100 atoms): 1,139 to 2,116 s each on 16 vCPUs (AMD EPYC, Intel Xeon).", "HSE06 levels in VASP, 4 runs (100 atoms): 197 to 305 s each on 16 vCPUs (AMD EPYC, Intel Xeon).", "r²SCAN optical spectrum in VASP, 4 runs (100 atoms): 639 to 782 s each on 16 vCPUs (AMD EPYC, Intel Xeon)."]}